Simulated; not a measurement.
{"formula": "AgIn3P2Se2", "space_group": "P-4m2", "property": "point defect", "of": {"defect": "O on P's site"}, "method": {"name": "HSE06 supercell at one k-point, with the atoms held where r²SCAN+rVV10 left them after a search in PBEsol, and corrected for its size", "program": "VASP 6.6.1, with our DFT code for the band gap and the permittivities, and pydefect 0.10.1 for the correction"}, "notes": ["Only the nearest neighbours are listed, so longer bonds may be left out.", "The remaining notes are on the crystal's structure and ground state.", "r²SCAN+rVV10 puts Cu's and Ag's filled d levels too high, so such a compound's gap is typically 0.6 to 1.1 eV too narrow, and can close."], "caution": "Some of these results are doubtful; see the notes after them.", "values": {"host_band_gap_eV": 0.94, "stable_charges": [1, 0], "transition_levels": [{"charges": "+1/0", "above_valence_band_eV": 0.85, "below_conduction_band_eV": 0.09}]}, "structure": {"cell": {"a": 4.175, "c": 12.172}, "sites": [["Ag", "1a", 0, 0, 0], ["In", "1d", 0, 0, 0.5], ["In", "2f", 0.5, 0.5, 0.2597], ["P", "2g", 0, 0.5, 0.3795], ["Se", "2g", 0, 0.5, 0.8686]], "relaxed_in": "r²SCAN+rVV10", "starting_structure": "a calculated one, made by putting other elements into a structure from the Materials Project or the Crystallography Open Database and relaxing it with the learned potential PET-OMat"}, "ground_state": {"method": "r²SCAN+rVV10", "program": "our DFT code", "energy_above_hull_meV_per_atom": 12, "magnetic_order": "none"}, "notes_on_the_results": {"notes": ["Charges from +1 to −1 were calculated, in a supercell of 64 atoms whose images lie 11.8 Å apart. There, at one mean-value k-point, away from Γ, VASP relaxed ten defect structures with PBEsol, and then, with r²SCAN+rVV10, the best at each charge that the defect held. A relaxation stops, often at its first step in the second functional, once it is predicted to gain under 4 meV more in the first or 8 meV in the second, and that gain is counted. One that runs out of steps may have up to 50 meV left. The size correction (after Kumagai and Oba) uses a static permittivity of 10.3 to 11.2 by axis, from our DFT code's perturbation theory with r²SCAN. That functional gives this crystal a direct gap of only 0.47 eV, so the permittivity is a rough one, from a coarse k-mesh that avoids the points of high symmetry.", "VASP then ran HSE06 on three of the defect's structures and on the perfect cell, with the atoms held. Those are the states that were stable in r²SCAN or might become so, and the hybrid hasn't tested any other charge. The valence-band top is the perfect cell's highest level, moved by r²SCAN's step from its k-point to the true top, and the gap of 0.9 eV is HSE06's by our DFT code.", "As the Fermi level rises through the gap, the defect's charge goes from +1 to 0. (+1/0) lies 0.85 eV above the valence-band top and 0.09 eV below the conduction-band bottom. No negative state was found to be stable in the gap (though the crossing (0/−1) lies only 0.22 eV inside the conduction band).", "Counting from the valence-band top, the study from r²SCAN+rVV10's energies, in the same gap, has no level in the gap.", "At a charge of +1, it has 4 In at 2.30 to 2.34 Å, where P had 4 In at 2.55 Å. At a charge of 0, with one unpaired electron and 37% of the atoms' spin on four In, it has 4 In at 2.26 to 2.30 Å, where P had 4 In at 2.55 Å."], "on_the_method": {"known_error": "Twenty donors' levels were 0.13 eV from measured ones on average, but the eight deeper than 0.1 eV were 0.3 off and the worst 1.2."}}, "run_times": {"this_property": ["Our DFT code, r²SCAN single point, 2 runs (8 atoms): 8 s (50 k-points) and 14 s (243 k-points) on 4 vCPUs (AMD EPYC).", "Our DFT code, r²SCAN single point with band energies, 2 runs (8 atoms, 128 k-points): 12 s (bands at 3 k-points) and 20 s (bands at 78 k-points) on 4 vCPUs (AMD EPYC).", "Our DFT code, HSE06 single point, 2 runs (8 atoms, 147 k-points): 49 to 68 s each on 16 vCPUs (AMD EPYC).", "Our DFT code, r²SCAN single point with band energies (8 atoms, 147 k-points, bands at 4 k-points): 12 s on 4 vCPUs (AMD EPYC).", "Our DFT code, r²SCAN DFPT permittivity and Born charges with their ground state (8 atoms, 36 k-points): 3.8 min on 4 vCPUs (AMD EPYC).", "Our DFT code, r²SCAN DFPT Γ-point phonons with their ground state (8 atoms, 36 k-points): 12 min on 4 vCPUs (AMD EPYC).", "pydefect, finite-size charge corrections, 12 runs: 2 to 3 s each on 4 vCPUs (AMD EPYC), summing to 31 s.", "Its runs, timed or not, include those on the perfect crystal, and the semilocal search for the defect's structures."]}}